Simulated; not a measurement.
{"formula": "ScRhIr2B", "space_group": "P4/mmm", "property": "plasma frequency and Fermi velocity", "method": {"name": "r²SCAN", "program": "The DFT code and BoltzTraP2 26.3.1", "known_error": "In our tests on 28 metals, its plasma frequencies missed the measured ones by 13% in the median and were mostly too high, most of all in the magnets Fe and FeSn, at 1.7 and 2.6 times the measured."}, "notes": ["BoltzTraP2 interpolated the bands from 270 irreducible k-points. The sums over the Fermi surface are at 300 K, without spin–orbit coupling. The plasma frequency is Drude's, unscreened. All electrons are taken to have one mean free path λ, which isn't calculated. Correlations that make electrons heavier are left out."], "structure": {"cell": {"a": 4.107, "c": 4.112}, "sites": [["Sc", "1a", 0, 0, 0], ["Rh", "1c", 0.5, 0.5, 0], ["Ir", "2e", 0, 0.5, 0.5], ["B", "1d", 0.5, 0.5, 0.5]], "relaxed_in": "r²SCAN", "starting_structure": "a calculated one from the Alexandria database"}, "values": {"plasma_frequency_eV": 3.83, "rms_fermi_velocity_1e5_m_per_s": 3.92, "resistivity_times_mean_free_path_1e-16_ohm_m2": 13.6, "lowest_plasma_frequency_eV": 3.8, "highest_plasma_frequency_eV": 3.84, "resistivity_times_mean_free_path_along_best_axis_1e-16_ohm_m2": 13.4, "resistivity_times_mean_free_path_along_worst_axis_1e-16_ohm_m2": 13.7}, "ground_state": {"method": "r²SCAN", "program": "dft", "energy_above_hull_meV_per_atom": 51, "magnetic_order": "none"}, "notes_on_the_results": {"notes": ["The plasma frequency is 3.84 eV in the ab plane and 3.80 along c, with a root mean square of 3.83. On their own k-mesh, these sums have 0.51 states per eV and atom at the Fermi level.", "The resistivity times λ is 13.7 × 10⁻¹⁶ Ω m² in the ab plane and 13.4 along c, with a harmonic mean of 13.6."]}, "run_times": {"this_property": ["r²SCAN single point with band energies, 3 runs (5 atoms, 600 k-points): from 9 s (bands at 112 k-points) to 13 s (bands at 320 k-points) on 4 vCPUs (AMD EPYC), summing to 32 s.", "BoltzTraP2, band interpolation and Boltzmann transport, 2 runs (5 atoms, 5 bands): 6 s (112 irreducible k-points) and 6 s (270 irreducible k-points) on 4 vCPUs (AMD EPYC).", "Together these used 2.9 vCPU-minutes."]}}